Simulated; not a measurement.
{"formula": "Ta2NiRu", "space_group": "I4/mmm", "property": "electric field gradients and quadrupole couplings", "method": {"name": "r²SCAN", "program": "our DFT code", "known_error": "In our tests on 74 crystals, 83 quadrupole couplings of various elements lay typically 10% from the measured ones, and within 25% four times in five, though small ones can be far off."}, "notes": ["The gradients are for atoms at rest. Vzz is the tensor's principal value of largest size. A coupling is the size of eQVzz/h, for the isotope's tabulated quadrupole moment Q (Stone, IAEA, INDC(NDS)-0833, 2021).", "Spin–orbit coupling is left out, which can move the gradients at and beside Ta. In our tests it moved some heavy elements' by next to nothing, and Bi's in Bi₂Se₃ by over half.", "The gradient at Ni is less sure than the known error says. In our repeats of gradients over 0.3 × 10²¹ V/m² that passed our other checks, our DFT code's and VASP's sizes differed by over a quarter at 17 of 48 sites of Ni and 12 of 44 of Ir, against 4% of all others."], "caution": "Some of these results are doubtful; see the notes after them.", "values": {"sites": {"Ta": {"Vzz_1e21_V_per_m2": 1.94, "asymmetry": 0.0, "isotope": "181Ta", "quadrupole_coupling_size_MHz": 149, "highest_NQR_line_MHz": 31.9}, "Ni": {"Vzz_1e21_V_per_m2": -0.71, "asymmetry": 0.0, "Vzz_axis": "along c", "isotope": "61Ni", "quadrupole_coupling_size_MHz": 2.78, "highest_NQR_line_MHz": 1.39}, "Ru": {"Vzz_1e21_V_per_m2": -0.55, "asymmetry": 0.0, "isotope": "101Ru", "quadrupole_coupling_size_MHz": 6.14, "highest_NQR_line_MHz": 1.84}}}, "structure": {"cell": {"a": 4.043, "c": 7.297}, "sites": [["Ta", "4d", 0, 0.5, 0.25], ["Ni", "2a", 0, 0, 0], ["Ru", "2b", 0, 0, 0.5]], "relaxed_in": "r²SCAN", "starting_structure": "a calculated one from the Alexandria database"}, "ground_state": {"method": "r²SCAN", "program": "our DFT code", "energy_above_hull_meV_per_atom": 112, "magnetic_order": "none"}, "notes_on_the_results": {"notes": ["By Löwdin's projections, Ni's d orbitals hold 8.78 electrons, and dxy + dx²−y² − (dxz + dyz)/2 − dz² is −0.05, with z along the axis of Vzz. These counts move charge from anions to cations, so they compare only between sites with like neighbours, and to about 0.03 electron. A positive imbalance makes Vzz more positive, but uneven p orbitals, which aren't counted, often outweigh it.", "At Ta and Ru, a coarser mesh of k-points may change the gradient by up to a quarter, or by 0.04 × 10²¹ V/m² where it is small."]}, "run_times": {"this_property": ["Our DFT code, r²SCAN single point with electric field gradients (4 atoms, 18,000 k-points): 20 s on 16 vCPUs (Intel Xeon).", "Our DFT code, r²SCAN single point with electric field gradients (4 atoms, 6,400 k-points): 51 s on 4 vCPUs (Intel Xeon).", "Our DFT code, r²SCAN single point (4 atoms, 3,456 k-points): 17 s on 4 vCPUs (AMD EPYC).", "Together these used 9.9 vCPU-minutes."]}}